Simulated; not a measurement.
{"formula": "PdPtZn", "space_group": "Cmmm", "property": "orbital make-up of the electronic states", "method": {"name": "r²SCAN, with Löwdin's projections of the states", "program": "our DFT code", "known_error": "In our tests on 61 crystals, our DFT code and VASP agreed within 0.05 eV on a centre and 1 point on a share nine times in ten, but another choice of orbitals often changes a share by 10 to 60% of itself, and typically moves a centre by 0.1 eV, or by 0.3 for an early metal's d and 0.7 for a metal's p."}, "notes": ["Our DFT code projects the states on free atoms' orbitals, made orthogonal by Löwdin's method, and our own script averages over energy, so counts and shares are approximate.", "A shell's centre is the mean energy of the middle 80% of its filled states, over all its element's atoms, and its marks are the means around their 10% and 90% points. Its count includes its share of the bonds, so a formally empty shell has one too.", "In our tests against measurement (in arXiv:1505.05245 and arXiv:2007.11150), r²SCAN put the d states of Zn and Cd 1.6 to 3.2 eV too high.", "Energies are from the Fermi level, and states are counted down to −12 eV, or −17 for Zn 3d. A shell may have gaps between its marks, so its centre is a mean and needn't be a level. Weight in a distant band can pull a mark far out, and the centre too.", "Densities of states are of both spins, and are converged to about 5%, except beside narrow peaks and in dips. Those at the Fermi level are averaged over about 0.1 eV, so beside a steep edge they take in its tail.", "The rest of the states lies in shells that aren't named, such as most elements' outer s, or in no orbital, as between the atoms. Most metals' empty p shells aren't projected on, so their neighbours' counts and shares take in part of that weight.", "These states are calculated without spin–orbit coupling, which would split Pt 5d."], "structure": {"cell": {"a": 4.011, "b": 10.679, "c": 4.021}, "sites": [["Pd", "4i", 0, 0.3433, 0], ["Pt", "4j", 0, 0.1567, 0.5], ["Zn", "2a", 0, 0, 0], ["Zn", "2c", 0.5, 0, 0.5]], "relaxed_in": "r²SCAN", "starting_structure": "a calculated one from the Alexandria database"}, "values": {"filled_shells": {"Pd 4d": {"electrons_per_atom": 9.4, "centre_eV": -2.78, "lower_mark_eV": -5.1, "upper_mark_eV": -0.9}, "Pt 5d": {"electrons_per_atom": 9.2, "centre_eV": -2.9, "lower_mark_eV": -5.3, "upper_mark_eV": -0.8}, "Zn 3d": {"electrons_per_atom": 10.0, "centre_eV": -7.2, "lower_mark_eV": -7.6, "upper_mark_eV": -6.1}}, "states_at_the_fermi_level_per_eV_per_atom": 0.41, "mean_states_per_eV_per_atom_in_ranges_from_the_fermi_level": {"−1.5 to 0 eV": 1.05, "−0.3 to 0 eV": 0.43, "0 to 0.3 eV": 0.35, "0 to 1.5 eV": 0.29}, "shares_at_the_fermi_level_percent": {"Pt 5d": 37, "Pd 4d": 33, "Zn 3d": 1, "the rest": 29}, "states_at_the_fermi_level_per_eV_per_atom_of_its_element": {"Pd 4d": 0.4, "Pt 5d": 0.46, "Zn 3d": 0.01}}, "ground_state": {"method": "r²SCAN", "program": "our DFT code", "energy_above_hull_meV_per_atom": 10, "magnetic_order": "none"}, "notes_on_the_results": {"notes": ["Within 1.5 eV of the Fermi level the density of states, per eV and atom and averaged over about 0.1 eV, is highest (1.65) at −0.95 eV. Within 1.5 eV of the Fermi level it is lowest (0.25) at +1.00 eV."]}, "run_times": {"this_property": ["Our DFT code, r²SCAN single point with density of states (6 atoms, 900 k-points, 5,184-point k-mesh for the density of states): 12 s on 16 vCPUs (AMD EPYC)."]}}